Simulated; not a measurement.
{"formula": "Rh4PdPt4", "space_group": "I4/mmm", "property": "magnetic moments under pressure", "method": {"name": "r²SCAN, from cells of slightly less and more volume with the shape and atoms relaxed, at 0 K", "program": "dft", "known_error": "In our tests of r²SCAN on three strongly magnetic metals, the net moment's fall with pressure was within 12% of the measured one in two of them, but three times too small in YFe₂, and in 29 crystals whose d ln m/d ln V was 1 or more, another meta-GGA found no magnetic order in half, and typically differed by a factor of two in the rest."}, "notes": ["The values leave out spin–orbit coupling.", "The remaining notes are on the crystal's structure and ground state.", "The magnetic orders were compared without spin–orbit coupling, which is strong on Rh, and can change which is lowest.", "r²SCAN can give a metal moments that are too large, or that the real one lacks, and can choose the wrong order."], "values": {"log_moment_slope_with_log_volume": 5.72, "hydrostatic_bulk_modulus_GPa": 227}, "structure": {"cell": {"a": 8.254, "c": 3.885}, "sites": [["Rh", "8h", 0.3327, 0.3327, 0], ["Pd", "2a", 0, 0, 0], ["Pt", "8i", 0.3294, 0, 0]], "relaxed_in": "r²SCAN", "starting_structure": "a calculated one from the Alexandria database"}, "ground_state": {"method": "r²SCAN", "program": "dft", "energy_above_hull_meV_per_atom": 25, "magnetic_order": "ferromagnetic"}, "notes_on_the_results": {"notes": ["With 2% less and more volume (steps of 0.02 in ln V), and the shape and atoms relaxed, in the same magnetic order, the pressure changes by +4.78 and −4.30 GPa, which is a bulk modulus of 227 GPa. Each 1% of volume changes a by 0.34% and c by 0.32%.", "The integral of the spin density's size, which is 0.68 μB per atom, changes by −12.24% when squeezed and by +10.65% when stretched, so d ln m/d ln V is 5.72. The net moment changes by −0.680 and +0.588 μB per formula unit."]}, "run_times": {"this_property": ["r²SCAN relaxation in a fixed cell, 7 runs (9 atoms, 648 k-points, spin-polarised): from 8 s (1 step) to 30 s (3 steps) on 16 vCPUs, summing to 2.2 min."]}}